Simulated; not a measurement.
{"formula": "Hf2VFe3", "space_group": "R-3m", "property": "magnetocrystalline anisotropy and orbital moments", "method": {"name": "r²SCAN with spin–orbit coupling, in the projected form, by second variation, summed by tetrahedra, without the spins' canting", "program": "dft", "known_error": "On 20 ferromagnetic metals in our tests, given their measured structures and orders, it had the measured easy direction for 16 and the anisotropy constant within a factor of two for 10, but another order can reverse its sign. r²SCAN has no unique form for spins that can tilt. On 60 random magnets with small cells, in the DFT code but with smearing, older PAW data and coarser k-meshes, the spin–orbit part in its multicollinear form, which we trust less, differed from the projected form's by a median of 21%, and had the other sign for 6."}, "notes": ["In the calculated order, spins are opposed in all of the Fe–V pairs at 2.50 Å and in none of the Fe–Fe pairs at 2.52 Å. The real crystal's pattern can be another.", "The anisotropy field is 2K/M, the magnetic hardness is √(K/μ₀M²), and the bound on the energy product is for a coercivity as large as that field.", "With so heavy an element, second variation can be a third off a self-consistent result.", "The anisotropy is for 0 K, and includes the dipolar energy. We haven't tested the orbital moments against measurements.", "The remaining notes are on the crystal's structure and ground state.", "r²SCAN puts the magnetic metals Cr, Fe and Co too low in energy beside many of their compounds, so one that has been made can seem unstable, most of all where that element is among its competing phases.", "r²SCAN can give a metal moments that are too large, or that the real one lacks, and can choose the wrong order."], "values": {"anisotropy_constant_MJ_per_m3": 4.64, "anisotropy_energy_meV_per_magnetic_atom": 0.65, "easy_axis": "c", "direction_is_clear_of_the_k_point_error": true, "anisotropy_field_T": 23, "magnetic_hardness_parameter": 4.67, "bound_on_the_energy_product_kJ_per_m3": 53, "spin_magnetisation_T": 0.52, "orbital_moments_μB": {"spins along c": {"Hf": -0.013, "V": -0.075, "Fe": 0.045}, "spins along a": {"Hf": -0.024, "V": -0.041, "Fe": 0.051}}}, "structure": {"cell": {"a": 5.034, "c": 12.189}, "sites": [["Hf", "6c", 0, 0, 0.375], ["V", "3a", 0, 0, 0], ["Fe", "9d", 0.5, 0, 0.5]], "relaxed_in": "r²SCAN", "starting_structure": "a calculated one from the Alexandria database"}, "ground_state": {"method": "r²SCAN", "program": "dft", "energy_above_hull_meV_per_atom": 10, "magnetic_order": "ferrimagnetic"}, "notes_on_the_results": {"notes": ["Spin–orbit coupling is added to the collinear state by second variation. In r²SCAN the spin moments within atomic spheres are Hf −0.34, V −1.18, Fe 2.31 μB. The magnetic atoms are taken to be those of V and Fe.", "The easy axis is c. Spins at right angles to it, along a, cost 0.65 meV per magnetic atom more, so K = 4.64 MJ/m³, to within about 0.08 from the k-points and how they are summed.", "In meV per magnetic atom, the energy along a less that along c is made of +0.70 from spin–orbit coupling in second variation with smearing, +0.00 from removing the smearing and −0.06 from the dipolar fields between the atoms (without a sample's shape). Half the change in each element's spin–orbit energy is Hf +0.61, V −0.01, Fe +0.10. That splits what two elements cause together equally between them, and would add up to the first part if second order were exact.", "Orbital moments are means over a site's atoms, projected on orthogonalised (Löwdin) atomic orbitals, in second variation, and positive where parallel to the atom's spin.", "The dipolar part is summed over the spin density of the run without spin–orbit coupling. It leaves out each atom's field on itself, taking an atom to be all the points that lie nearest to it.", "In its projected form, r²SCAN sees the spin density only along the direction that is being tested, so a tilt of the spins away from that direction has no exchange field. Symmetry lets the spins cant when they lie along some of these directions. The projected form leaves out the energy of that canting, which can exceed the whole anisotropy, and reverse its sign.", "The finest k-mesh has 3,456 points. The directions' energies are summed on it by tetrahedra, which have no smearing but converge more slowly with the k-mesh. The density, the spin and orbital moments and the elements' shares have a Gaussian smearing of 0.1 eV. The PAW data and the cutoff, of 561 eV, are the defaults of the DFT code."]}, "run_times": {"this_property": ["r²SCAN single point (6 atoms, 432 k-points, spin-polarised): 16 s on 4 vCPUs (Intel Xeon).", "NumPy and SciPy, dipolar sum over the spin density: 3 s on 4 vCPUs (Intel Xeon).", "r²SCAN single point with force-theorem magnetic anisotropy, continued from the converged state (6 atoms, 432 k-points, 3,456-point k-mesh for the non-self-consistent bands, spin-polarised): 2.6 min on 4 vCPUs (Intel Xeon).", "Together these used 12 vCPU-minutes."]}}